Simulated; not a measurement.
{"formula": "CaCuNpSe3", "space_group": "Cmcm", "property": "band gap", "method": {"name": "HSE06, without phonons or spin–orbit coupling", "program": "dft", "known_error": "We have no test on such magnets, and in our tests on four magnetic dioxides of actinides HSE06 missed the measured gap by 0.3 eV on average."}, "notes": ["The least direct gap is taken within one spin.", "HSE06 with spin–orbit coupling isn't set up here for magnets.", "Spin–orbit coupling, which is left out, splits a partly filled f shell, and may change this gap markedly.", "Coordinates of k are in the reciprocal axes of the conventional cell.", "The remaining notes are on the crystal's structure and ground state.", "A partly filled 5f shell has several states in r²SCAN, and a calculation can end in one that is up to 0.1 eV per atom above the lowest, with another gap and another ranking of the magnetic orders.", "The ground state's moments on neptunium are the spins alone, without the orbital moments that spin–orbit coupling brings. The real moments on neptunium, and their order, may be quite different, or they may vanish.", "r²SCAN puts the filled 5f levels of neptunium too high and the empty ones too low, so the real gap may be much wider than r²SCAN's.", "The ground state's two gaps alone don't show whether spin–orbit coupling has inverted the bands.", "r²SCAN can choose the wrong magnetic order, or give one to a crystal that really has none."], "caution": "Some of these results are doubtful; see the notes after them.", "values": {"band_gap_eV": 1.16, "gap_type": "indirect", "valence_top_at": "Γ", "conduction_bottom_at": "zone-boundary point k = (0, 1, 0)", "least_direct_gap_eV": 1.41, "least_direct_gap_at": "zone-boundary point k = (0, 1, 0)", "band_gap_with_spin_orbit_eV": null}, "structure": {"cell": {"a": 4.047, "b": 13.217, "c": 10.94}, "sites": [["Ca", "4c", 0, 0.2449, 0.25], ["Cu", "4c", 0, 0.5238, 0.25], ["Np", "4a", 0, 0, 0], ["Se", "4c", 0, 0.9129, 0.25], ["Se", "8f", 0, 0.3554, 0.5809]], "relaxed_in": "r²SCAN", "starting_structure": "a calculated one from the Alexandria database"}, "ground_state": {"method": "r²SCAN", "program": "dft", "energy_above_hull_meV_per_atom": 25, "band_gap_eV": 0.43, "band_gap_with_spin_orbit_eV": 0.18, "magnetic_order": "ferromagnetic", "kind_of_order_is_decided_in_this_method": false}, "notes_on_the_results": {"notes": ["Both edges belong to the majority spin.", "HSE06's state is the lower of two that were found with the d or f orbitals filled differently, by 3 meV per atom.", "The remaining notes are on the crystal's structure and ground state.", "The magnetic order is undecided, since the lowest states are too close to rank with confidence.", "The gap depends on the order: in r²SCAN and on the same k-points, another state, with opposed spins and no net moment, has a gap that is 0.37 eV wider."]}, "run_times": {"this_property": ["HSE06 single point with band energies, 2 runs (12 atoms, 24 k-points, bands at 3 k-points, spin-polarised): 6.1 to 13 min each on 16 vCPUs (AMD EPYC).", "PBEsol+U single point, 2 runs (12 atoms, 12 k-points, spin-polarised): 9 to 96 s each on 4 vCPUs (AMD EPYC).", "PBEsol+U search for the lowest filling of the orbitals (12 atoms, 12 k-points, spin-polarised, light settings): 2.5 min on 4 vCPUs (AMD EPYC).", "Together these used 5.5 vCPU-hours."]}}